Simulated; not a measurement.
{"formula": "LaPd2In", "space_group": "Pmma", "property": "relaxed structure and formation energy", "method": {"name": "r²SCAN", "program": "dft", "known_error": "On alloys and other crystals with few anions or none in our tests, it missed measured formation enthalpies by 0.05 eV per atom and volumes by 1.5% on average. Its competing phases and elements may have used any of our builds. Put on one zero, their energies agreed within 0.13 meV per atom in nine of ten, but about one magnetic run in fifty ended in another state."}, "notes": ["A learned potential took the relaxation's first steps, and DFT finished it. No distortion of lower symmetry was looked for, except any that an order of spins or orbitals brings, so the crystal may be unstable against one.", "The hull is built from a list of measured and predicted phases of these elements, in the same method. Most of those were relaxed by a learned potential and then loosely by DFT, which in a few left the potential's cell as it was.", "In our tests the cohesive energies of 22 transition metals missed by 0.4 eV per atom on average, and a compound carries its elements' errors in proportion.", "The states at the Fermi level are averaged over about 0.1 eV.", "A label such as Pd1 counts that element's sites, in the structure's order.", "The formation energy is relative to double hcp La, fcc Pd (ferromagnetic in r²SCAN, unlike the real metal; the moments lower that metal by about 10 meV per Pd atom) and tetragonal In."], "caution": "Some of these results are doubtful; see the notes after them.", "values": {"formation_energy_eV_per_atom": -0.835, "energy_above_hull_meV_per_atom": 15, "cohesive_energy_eV_per_atom": 4.47, "band_gap_eV": 0.0, "states_at_fermi_level_per_eV_per_atom": 0.39, "unenhanced_sommerfeld_coefficient_mJ_per_K2_per_mol_of_atoms": 0.92, "density_g_per_cm3": 8.74, "volume_Å3_per_atom": 22.17, "magnetic_order": "none", "dimensions_of_bonding": 3, "is_polar": false, "nearest_neighbours_Å": {"Pd–In": 2.67, "Pd–Pd": 2.81, "La–Pd": 2.9}, "neighbours": {"La": "7 Pd (2 at 2.90, 1 at 2.99 and 4 at 3.22 Å) and 6 In (2 at 3.45 and 4 at 3.65 Å)", "Pd1": "6 Pd (2 at 2.81 and 4 at 2.85 Å), 2 In at 2.97 Å and 4 La at 3.22 Å", "Pd2": "2 In at 2.67 Å, 4 Pd at 2.85 Å and 3 La (2 at 2.90 and 1 at 2.99 Å)", "In": "4 Pd (2 at 2.67 and 2 at 2.97 Å), 2 In at 3.39 Å and 6 La (2 at 3.45 and 4 at 3.65 Å)"}, "lowest_mixture_of_other_formulas": [{"formula": "LaPdIn", "space_group": "P-62m", "share_of_atoms": 0.375, "formation_energy_eV_per_atom": -0.886, "structure_is_from": "OQMD"}, {"formula": "LaPd3In2", "space_group": "Pnma", "share_of_atoms": 0.321, "formation_energy_eV_per_atom": -0.795, "structure_is_by_analogy": true}, {"formula": "La4Pd12In", "space_group": "Im-3m", "share_of_atoms": 0.304, "formation_energy_eV_per_atom": -0.834, "structure_is_from": "Alexandria"}], "energy_above_that_mixture_meV_per_atom": 6}, "measured": ["Measured on LaInPd2 (P63/mmc): volume 21.84 Å³/atom (293 K, diffraction)."], "structure": {"cell": {"a": 5.611, "b": 4.432, "c": 7.132}, "sites": [["La", "2e", 0.25, 0, 0.262], ["Pd", "2b", 0, 0.5, 0], ["Pd", "2e", 0.25, 0, 0.8427], ["In", "2f", 0.25, 0.5, 0.6337]], "relaxed_in": "r²SCAN", "before_relaxation": {"source": "a calculated one from the Alexandria database", "space_group": "Pmma", "cell": {"a": 5.641, "b": 4.461, "c": 7.16}, "sites": [["La", "2e", 0.25, 0, 0.2623], ["Pd", "2b", 0, 0.5, 0], ["Pd", "2e", 0.25, 0, 0.8432], ["In", "2f", 0.25, 0.5, 0.6311]]}}, "notes_on_the_results": {"notes": ["The crystal lies 15 meV per atom above another structure of this formula, a measured one (COD 2000487) in space group P6_3/mmc. That structure has a formation energy of −0.850 eV per atom and 22.1 Å³ per atom, and is listed with 8 atoms in its primitive cell. On its own mesh of k-points, that structure's gap is zero in r²SCAN.", "The relaxed crystal is itself among the listed phases, one built by analogy with a form of LaNi₂In.", "No lower state came from starting with parallel or opposed spins."]}, "run_times": {"relaxation_and_ground_state": ["The learned potential PET-MAD, first guess at the structure, which DFT may not use (8 atoms): 15 s on 4 vCPUs (AMD EPYC).", "r²SCAN single point, 8 runs (8 atoms): from 9 s (180 k-points, light settings) to 34 s (48 k-points, spin-polarised) on 4 vCPUs, summing to 2.4 min.", "r²SCAN single point, 4 runs (16 atoms, spin-polarised, light settings): from 10 s (90 k-points) to 13 s (100 k-points) on 16 vCPUs (AMD EPYC), summing to 45 s.", "r²SCAN relaxation (8 atoms, 240 k-points, 6 steps): 8 s on 16 vCPUs (AMD EPYC).", "r²SCAN single point with band energies (8 atoms, 240 k-points, bands at 240 k-points): 9 s on 16 vCPUs (AMD EPYC).", "Together these used 27 vCPU-minutes."]}}